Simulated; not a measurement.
{"formula": "TbAl3(BO3)4", "space_group": "R32", "property": "Raman spectrum", "method": {"name": "harmonic modes at Γ, from force constants, Born charges and Raman tensors by perturbation theory in r²SCAN, with Placzek's formula for a powder's areas at 532 nm and 300 K, off resonance", "program": "Our DFT code, with our own scripts for the modes, their symmetries and their areas", "known_error": "In our tests on 40 insulators, half of 110 measured Raman lines were met within 1.4%, and nine in ten within 7%; the line of largest area was the one that is measured strongest in 8 of 10 crystals (whose spectra we took from memory), and no efficiency was set against a measured one."}, "notes": ["Strongest means of largest area. Widths aren't calculated, and a narrow line may stand taller.", "Only a few kinds of bond are examined in naming a mode's motion, so it may also stretch others.", "Our tests of these vibrations against measurement had no crystal with a partly filled 4f shell in the core.", "Stability away from Γ wasn't calculated.", "The remaining notes are on the crystal's structure and ground state.", "Tb is calculated as trivalent, with its 4f electrons held in the core, so their moment and levels are left out. Its PAW file is pslibrary's, regenerated with an added f projector that was set by agreement with VASP.", "Tb's filled 4f level can really lie above the anions' bands, and narrow the gap greatly.", "The gap in r²SCAN is usually too narrow, unless a real 4f level lies inside it."], "structure": {"cell": {"a": 9.291, "c": 7.231}, "sites": [["Tb", "3a", 0, 0, 0], ["Al", "9d", 0.5558, 0, 0], ["B", "3b", 0, 0, 0.5], ["B", "9e", 0.4428, 0, 0.5], ["O", "9e", 0.5912, 0, 0.5], ["O", "9e", 0.8512, 0, 0.5], ["O", "18f", 0.0332, 0.2175, 0.1885]], "relaxed_in": "r²SCAN", "starting_structure": "a measured one from the Crystallography Open Database"}, "values": {"lines_allowed_by_symmetry": 26, "strongest_line_cm-1": 1023, "strongest_line_percent_of_area": 28, "strongest_line_efficiency_1e-9_per_cm_per_sr": 11, "total_efficiency_1e-9_per_cm_per_sr": 41, "lines": [{"frequency_cm-1": 105, "symmetry": "E", "area_percent_of_strongest": 6, "kinetic_energy_and_motion": "Tb 56%, O 30%"}, {"frequency_cm-1": 227, "symmetry": "E", "area_percent_of_strongest": 7, "kinetic_energy_and_motion": "O 75%; shifts BO₃ groups"}, {"frequency_cm-1": 259, "symmetry": "E", "area_percent_of_strongest": 7, "kinetic_energy_and_motion": "O 73%, Al 17%"}, {"frequency_cm-1": 261, "symmetry": "A1", "area_percent_of_strongest": 3, "kinetic_energy_and_motion": "O 60%, Al 25%; shifts BO₃ groups"}, {"frequency_cm-1": 304, "symmetry": "E", "area_percent_of_strongest": 30, "kinetic_energy_and_motion": "O 67%, Al 22%"}, {"frequency_cm-1": 338, "symmetry": "E", "area_percent_of_strongest": 21, "kinetic_energy_and_motion": "O 85%; turns BO₃ groups"}, {"frequency_cm-1": 376, "symmetry": "E", "area_percent_of_strongest": 2, "kinetic_energy_and_motion": "O 66%, Al 30%"}, {"frequency_cm-1": 390, "symmetry": "A1", "area_percent_of_strongest": 5, "kinetic_energy_and_motion": "O 63%, Al 36%"}, {"frequency_cm-1": 402, "symmetry": "E", "area_percent_of_strongest": 47, "kinetic_energy_and_motion": "O 62%, Al 24%"}, {"frequency_cm-1": 421, "symmetry": "E", "area_percent_of_strongest": 5, "kinetic_energy_and_motion": "O 80%"}, {"frequency_cm-1": 480, "symmetry": "E", "area_percent_of_strongest": "<1", "kinetic_energy_and_motion": "O 51%, Al 37%; stretches Al–O"}, {"frequency_cm-1": 492, "symmetry": "E", "area_percent_of_strongest": 3, "kinetic_energy_and_motion": "Al 51%, O 46%; stretches Al–O"}, {"frequency_cm-1": 532, "symmetry": "E", "area_percent_of_strongest": 10, "kinetic_energy_and_motion": "O 58%, Al 40%; stretches Al–O"}, {"frequency_cm-1": 558, "symmetry": "A1", "area_percent_of_strongest": 7, "kinetic_energy_and_motion": "O 62%, Al 33%; stretches Al–O"}, {"frequency_cm-1": 613, "symmetry": "E", "area_percent_of_strongest": 14, "kinetic_energy_and_motion": "O 81%; bends BO₃ groups"}, {"frequency_cm-1": 674, "symmetry": "A1", "area_percent_of_strongest": 4, "kinetic_energy_and_motion": "O 89%; bends BO₃ groups"}, {"frequency_cm-1": 675, "symmetry": "E", "area_percent_of_strongest": 10, "kinetic_energy_and_motion": "O 79%, B 17%; bends BO₃ groups"}, {"frequency_cm-1": 705, "symmetry": "E", "area_percent_of_strongest": 5, "kinetic_energy_and_motion": "O 76%, B 20%; bends BO₃ groups"}, {"frequency_cm-1": 758, "symmetry": "E", "area_percent_of_strongest": 43, "kinetic_energy_and_motion": "O 49%, B 49%; bends BO₃ groups"}, {"frequency_cm-1": 968, "symmetry": "A1", "area_percent_of_strongest": "<1", "kinetic_energy_and_motion": "O 99%; stretches B–O symmetrically"}, {"frequency_cm-1": 995, "symmetry": "E", "area_percent_of_strongest": "<1", "kinetic_energy_and_motion": "O 98%; stretches B–O symmetrically"}, {"frequency_cm-1": 1023, "symmetry": "A1", "area_percent_of_strongest": 100, "kinetic_energy_and_motion": "O 98%; stretches B–O symmetrically"}, {"frequency_cm-1": 1256, "symmetry": "E", "area_percent_of_strongest": "<1", "kinetic_energy_and_motion": "B 74%, O 25%; stretches B–O antisymmetrically"}, {"frequency_cm-1": 1292, "symmetry": "E", "area_percent_of_strongest": 1, "kinetic_energy_and_motion": "B 68%, O 31%; stretches B–O antisymmetrically"}, {"frequency_cm-1": 1302, "symmetry": "A1", "area_percent_of_strongest": 6, "kinetic_energy_and_motion": "B 71%, O 28%; stretches B–O antisymmetrically"}, {"frequency_cm-1": 1353, "symmetry": "E", "area_percent_of_strongest": 23, "kinetic_energy_and_motion": "B 72%, O 28%; stretches B–O antisymmetrically"}], "optical_modes_by_where_symmetry_allows_them": {"Raman": "7A1", "infrared": "12A2", "Raman and infrared": "19E"}, "mean_electronic_permittivity": 3.09}, "ground_state": {"method": "r²SCAN", "program": "our DFT code", "energy_above_hull_meV_per_atom": 0, "magnetic_order_without_4f_moments": "none"}, "notes_on_the_results": {"notes": ["In the vibration at 1023 cm⁻¹, with the largest move of an atom taken as 0.1 Å, the first-order changes of length include +0.07 to +0.11 Å for B–O (1.37 to 1.38 Å long) and −0.08 to −0.05 Å for Al–O (1.86 to 1.93 Å long, and changing most at 1.86).", "For the three strongest lines, the sites with at least 15% of the kinetic energy are: O3 (56%), O1 (25%) and O2 (17%) in the A1 line at 1023 cm⁻¹; O3 (54%) and Al (24%) in the E line at 402 cm⁻¹; B2 (48%) and O3 (38%) in the E line at 758 cm⁻¹. An element's sites are numbered in the structure's order.", "Polar modes are given at their transverse frequencies, with only the Raman area that is scattered within about 15 cm⁻¹ of those. Their longitudinal and oblique waves scatter at other frequencies, up to 1469 cm⁻¹, and are left out of the lines, the total and the shares."]}, "run_times": {"this_property": ["Our DFT code, r²SCAN DFPT Γ-point phonons, permittivity and Born charges with their ground state (20 atoms, 4×4×4 k-mesh): 11 min on 4 vCPUs (AMD EPYC 9R45).", "Our DFT code, r²SCAN DFPT Raman tensors and χ⁽²⁾ with their ground state (20 atoms, 3×3×3 k-mesh, 4×4×4 k-mesh for the field's response in a reduced basis): 5.9 min on 16 vCPUs (AMD EPYC).", "Together these used 2.3 vCPU-hours."]}}